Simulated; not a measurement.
{"formula": "V2Sb(PO4)3", "space_group": "C2/c", "property": "infrared spectrum", "method": {"name": "r²SCAN+U (U = 1 eV on V), from the harmonic vibrations at Γ and the Born charges, with those charges from Berry phases, and with the electronic permittivity in HSE06", "program": "dft", "known_error": "In our tests of r²SCAN on 200 measured infrared and Raman lines of 41 crystals, half of the frequencies were within 1.6% and nine in ten within 7%, soft ones worst, but no intensity was compared with a measurement; none of those tests was on a magnet."}, "notes": ["In our tests HSE06's electronic permittivity was 5% below the measured one in MnO, and 7 to 25% below PBEsol+U's in four oxides.", "By symmetry, the optical modes are 25Ag + 26Bg, seen in Raman spectra alone; and 27Au + 27Bu, seen in infrared spectra alone.", "Only a few kinds of bond are examined in naming a mode's motion, so it may also stretch others.", "The lines are at their harmonic, transverse frequencies, and a negative one is imaginary. Stability away from Γ wasn't calculated. Intensities are areas, averaged over directions and for a mole of the formula as it's written. A relative one has the largest as 100, and is null where symmetry forbids the line. Brackets give the direction of the field that is absorbed. Only the main shares of the kinetic energy are given.", "The values leave out spin–orbit coupling.", "The remaining notes are on the crystal's structure and ground state.", "In our tests on oxides, the gap in r²SCAN with a U missed measured ones by 0.5 eV on average, and was about as often too wide as too narrow.", "r²SCAN+U can choose the wrong magnetic order, or give one to a crystal that really has none.", "With a U, an order of the d orbitals can distort a crystal far more than it really does."], "caution": "Some of these results are doubtful; see the notes after them.", "structure": {"cell": {"a": 14.891, "b": 8.585, "c": 8.84, "beta": 124.84}, "sites": [["V", "8f", 0.1029, 0.249, 0.5612], ["Sb", "4c", 0.25, 0.25, 0], ["P", "4e", 0, 0.9611, 0.25], ["P", "8f", 0.1445, 0.3948, 0.2492], ["O", "8f", 0.0413, 0.3418, 0.0692], ["O", "8f", 0.0603, 0.0551, 0.4266], ["O", "8f", 0.0871, 0.146, 0.7587], ["O", "8f", 0.152, 0.3542, 0.4215], ["O", "8f", 0.1584, 0.4246, 0.7521], ["O", "8f", 0.2405, 0.3224, 0.2481]], "relaxed_in": "r²SCAN+U (U = 1 eV on V)", "starting_structure": "a calculated one from the Materials Project"}, "values": {"infrared_active_lines": 54, "strongest_line_cm-1": null, "as_calculated_for_the_unstable_structure": {"strongest_line_cm-1": 1198, "its_intensity_km_per_mol": 3359, "total_intensity_km_per_mol": 22317, "highest_polar_longitudinal_frequency_cm-1": 1289, "lines": [{"frequency_cm-1": -71, "symmetry": "Bu (⊥ b)", "relative_intensity": 34, "raman_active": false, "kinetic_energy": "Sb 64%, O 29%"}, {"frequency_cm-1": 52, "symmetry": "Au (∥ b)", "relative_intensity": 0, "raman_active": false, "kinetic_energy": "Sb 86%"}, {"frequency_cm-1": 73, "symmetry": "Bg", "relative_intensity": null, "raman_active": true, "kinetic_energy": "O 100%", "motion": "turns PO₄ groups"}, {"frequency_cm-1": 76, "symmetry": "Au (∥ b)", "relative_intensity": 3, "raman_active": false, "kinetic_energy": "Sb 48%, O 38%"}, {"frequency_cm-1": 83, "symmetry": "Bg", "relative_intensity": null, "raman_active": true, "kinetic_energy": "O 82%", "motion": "turns PO₄ groups"}, {"frequency_cm-1": 83, "symmetry": "Bu (⊥ b)", "relative_intensity": 0, "raman_active": false, "kinetic_energy": "Sb 75%, O 17%"}, {"frequency_cm-1": 88, "symmetry": "Au (∥ b)", "relative_intensity": 0, "raman_active": false, "kinetic_energy": "Sb 46%, O 38%"}, {"frequency_cm-1": 92, "symmetry": "Bu (⊥ b)", "relative_intensity": 3, "raman_active": false, "kinetic_energy": "Sb 65%, O 20%"}, {"frequency_cm-1": 92, "symmetry": "Ag", "relative_intensity": null, "raman_active": true, "kinetic_energy": "O 79%, V 16%", "motion": "turns PO₄ groups"}, {"frequency_cm-1": 98, "symmetry": "Bu (⊥ b)", "relative_intensity": 0, "raman_active": false, "kinetic_energy": "O 71%, P 16%", "motion": "shifts PO₄ groups"}, {"frequency_cm-1": 103, "symmetry": "Au (∥ b)", "relative_intensity": 2, "raman_active": false, "kinetic_energy": "Sb 66%, O 20%"}, {"frequency_cm-1": 112, "symmetry": "Bu (⊥ b)", "relative_intensity": 2, "raman_active": false, "kinetic_energy": "O 81%", "motion": "turns PO₄ groups"}, {"frequency_cm-1": 118, "symmetry": "Au (∥ b)", "relative_intensity": 1, "raman_active": false, "kinetic_energy": "O 73%, V 16%", "motion": "turns PO₄ groups"}, {"frequency_cm-1": 129, "symmetry": "Bu (⊥ b)", "relative_intensity": 1, "raman_active": false, "kinetic_energy": "O 78%", "motion": "turns PO₄ groups"}, {"frequency_cm-1": 142, "symmetry": "Au (∥ b)", "relative_intensity": 0, "raman_active": false, "kinetic_energy": "O 92%", "motion": "turns PO₄ groups"}, {"frequency_cm-1": 161, "symmetry": "Ag", "relative_intensity": null, "raman_active": true, "kinetic_energy": "O 45%, V 31%, P 24%"}, {"frequency_cm-1": 167, "symmetry": "Bg", "relative_intensity": null, "raman_active": true, "kinetic_energy": "O 70%, P 20%"}, {"frequency_cm-1": 167, "symmetry": "Bu (⊥ b)", "relative_intensity": 0, "raman_active": false, "kinetic_energy": "O 70%, P 20%", "motion": "shifts PO₄ groups"}, {"frequency_cm-1": 171, "symmetry": "Bg", "relative_intensity": null, "raman_active": true, "kinetic_energy": "O 50%, V 26%, P 24%", "motion": "shifts PO₄ groups"}, {"frequency_cm-1": 172, "symmetry": "Bu (⊥ b)", "relative_intensity": 2, "raman_active": false, "kinetic_energy": "O 88%", "motion": "turns PO₄ groups"}, {"frequency_cm-1": 174, "symmetry": "Ag", "relative_intensity": null, "raman_active": true, "kinetic_energy": "O 68%, V 20%"}, {"frequency_cm-1": 183, "symmetry": "Au (∥ b)", "relative_intensity": 0, "raman_active": false, "kinetic_energy": "O 88%", "motion": "turns PO₄ groups"}, {"frequency_cm-1": 184, "symmetry": "Ag", "relative_intensity": null, "raman_active": true, "kinetic_energy": "O 71%, V 20%"}, {"frequency_cm-1": 187, "symmetry": "Bg", "relative_intensity": null, "raman_active": true, "kinetic_energy": "O 72%, V 24%", "motion": "turns PO₄ groups"}, {"frequency_cm-1": 199, "symmetry": "Bg", "relative_intensity": null, "raman_active": true, "kinetic_energy": "O 71%, P 23%", "motion": "shifts PO₄ groups"}, {"frequency_cm-1": 202, "symmetry": "Ag", "relative_intensity": null, "raman_active": true, "kinetic_energy": "O 77%, P 18%", "motion": "shifts PO₄ groups"}, {"frequency_cm-1": 204, "symmetry": "Bu (⊥ b)", "relative_intensity": 4, "raman_active": false, "kinetic_energy": "O 94%", "motion": "turns PO₄ groups"}, {"frequency_cm-1": 208, "symmetry": "Au (∥ b)", "relative_intensity": 2, "raman_active": false, "kinetic_energy": "O 98%", "motion": "turns PO₄ groups"}, {"frequency_cm-1": 220, "symmetry": "Bg", "relative_intensity": null, "raman_active": true, "kinetic_energy": "O 95%", "motion": "turns PO₄ groups"}, {"frequency_cm-1": 223, "symmetry": "Ag", "relative_intensity": null, "raman_active": true, "kinetic_energy": "O 69%, P 19%", "motion": "shifts PO₄ groups"}, {"frequency_cm-1": 229, "symmetry": "Bg", "relative_intensity": null, "raman_active": true, "kinetic_energy": "O 75%, P 25%", "motion": "shifts PO₄ groups"}, {"frequency_cm-1": 235, "symmetry": "Bu (⊥ b)", "relative_intensity": 0, "raman_active": false, "kinetic_energy": "O 88%", "motion": "turns PO₄ groups"}, {"frequency_cm-1": 235, "symmetry": "Ag", "relative_intensity": null, "raman_active": true, "kinetic_energy": "O 80%"}, {"frequency_cm-1": 238, "symmetry": "Au (∥ b)", "relative_intensity": 0, "raman_active": false, "kinetic_energy": "O 76%, P 17%", "motion": "shifts PO₄ groups"}, {"frequency_cm-1": 242, "symmetry": "Au (∥ b)", "relative_intensity": 2, "raman_active": false, "kinetic_energy": "O 78%, P 16%", "motion": "shifts PO₄ groups"}, {"frequency_cm-1": 246, "symmetry": "Ag", "relative_intensity": null, "raman_active": true, "kinetic_energy": "O 94%", "motion": "turns PO₄ groups"}, {"frequency_cm-1": 247, "symmetry": "Bu (⊥ b)", "relative_intensity": 2, "raman_active": false, "kinetic_energy": "O 72%, P 20%", "motion": "shifts PO₄ groups"}, {"frequency_cm-1": 248, "symmetry": "Bg", "relative_intensity": null, "raman_active": true, "kinetic_energy": "O 68%, V 17%, P 15%", "motion": "shifts PO₄ groups"}, {"frequency_cm-1": 289, "symmetry": "Au (∥ b)", "relative_intensity": 0, "raman_active": false, "kinetic_energy": "V 63%, O 34%"}, {"frequency_cm-1": 290, "symmetry": "Bu (⊥ b)", "relative_intensity": 2, "raman_active": false, "kinetic_energy": "V 51%, O 46%"}, {"frequency_cm-1": 290, "symmetry": "Bg", "relative_intensity": null, "raman_active": true, "kinetic_energy": "V 78%, O 21%"}, {"frequency_cm-1": 315, "symmetry": "Ag", "relative_intensity": null, "raman_active": true, "kinetic_energy": "O 54%, V 43%"}, {"frequency_cm-1": 319, "symmetry": "Bg", "relative_intensity": null, "raman_active": true, "kinetic_energy": "O 51%, V 43%"}, {"frequency_cm-1": 323, "symmetry": "Ag", "relative_intensity": null, "raman_active": true, "kinetic_energy": "O 49%, V 48%"}, {"frequency_cm-1": 334, "symmetry": "Au (∥ b)", "relative_intensity": 23, "raman_active": false, "kinetic_energy": "O 63%, V 35%"}, {"frequency_cm-1": 335, "symmetry": "Bu (⊥ b)", "relative_intensity": 25, "raman_active": false, "kinetic_energy": "O 51%, V 45%"}, {"frequency_cm-1": 351, "symmetry": "Ag", "relative_intensity": null, "raman_active": true, "kinetic_energy": "O 58%, V 39%", "motion": "stretches V–O"}, {"frequency_cm-1": 354, "symmetry": "Bg", "relative_intensity": null, "raman_active": true, "kinetic_energy": "O 58%, V 39%", "motion": "stretches V–O"}, {"frequency_cm-1": 362, "symmetry": "Au (∥ b)", "relative_intensity": 0, "raman_active": false, "kinetic_energy": "V 64%, O 27%"}, {"frequency_cm-1": 368, "symmetry": "Bu (⊥ b)", "relative_intensity": 44, "raman_active": false, "kinetic_energy": "V 62%, O 34%", "motion": "stretches V–O"}, {"frequency_cm-1": 376, "symmetry": "Bu (⊥ b)", "relative_intensity": 6, "raman_active": false, "kinetic_energy": "O 84%", "motion": "bends PO₄ groups"}, {"frequency_cm-1": 384, "symmetry": "Bg", "relative_intensity": null, "raman_active": true, "kinetic_energy": "O 78%, P 20%"}, {"frequency_cm-1": 389, "symmetry": "Au (∥ b)", "relative_intensity": 9, "raman_active": false, "kinetic_energy": "O 79%, V 19%", "motion": "bends PO₄ groups"}, {"frequency_cm-1": 404, "symmetry": "Bu (⊥ b)", "relative_intensity": 9, "raman_active": false, "kinetic_energy": "O 95%", "motion": "bends PO₄ groups"}, {"frequency_cm-1": 410, "symmetry": "Au (∥ b)", "relative_intensity": 10, "raman_active": false, "kinetic_energy": "O 94%", "motion": "bends PO₄ groups"}, {"frequency_cm-1": 414, "symmetry": "Au (∥ b)", "relative_intensity": 0, "raman_active": false, "kinetic_energy": "O 90%", "motion": "bends PO₄ groups"}, {"frequency_cm-1": 419, "symmetry": "Ag", "relative_intensity": null, "raman_active": true, "kinetic_energy": "O 89%", "motion": "bends PO₄ groups"}, {"frequency_cm-1": 427, "symmetry": "Bg", "relative_intensity": null, "raman_active": true, "kinetic_energy": "O 86%", "motion": "bends PO₄ groups"}, {"frequency_cm-1": 428, "symmetry": "Ag", "relative_intensity": null, "raman_active": true, "kinetic_energy": "O 81%, V 18%", "motion": "bends PO₄ groups"}, {"frequency_cm-1": 437, "symmetry": "Au (∥ b)", "relative_intensity": 0, "raman_active": false, "kinetic_energy": "O 85%", "motion": "bends PO₄ groups"}, {"frequency_cm-1": 452, "symmetry": "Bg", "relative_intensity": null, "raman_active": true, "kinetic_energy": "O 97%", "motion": "bends PO₄ groups"}, {"frequency_cm-1": 462, "symmetry": "Ag", "relative_intensity": null, "raman_active": true, "kinetic_energy": "O 99%", "motion": "bends PO₄ groups"}, {"frequency_cm-1": 490, "symmetry": "Ag", "relative_intensity": null, "raman_active": true, "kinetic_energy": "O 93%", "motion": "bends PO₄ groups"}, {"frequency_cm-1": 518, "symmetry": "Au (∥ b)", "relative_intensity": 0, "raman_active": false, "kinetic_energy": "O 57%, P 39%", "motion": "bends PO₄ groups"}, {"frequency_cm-1": 522, "symmetry": "Ag", "relative_intensity": null, "raman_active": true, "kinetic_energy": "O 62%, P 37%", "motion": "bends PO₄ groups"}, {"frequency_cm-1": 523, "symmetry": "Bg", "relative_intensity": null, "raman_active": true, "kinetic_energy": "O 60%, P 39%", "motion": "bends PO₄ groups"}, {"frequency_cm-1": 531, "symmetry": "Bu (⊥ b)", "relative_intensity": 1, "raman_active": false, "kinetic_energy": "O 56%, P 37%", "motion": "bends PO₄ groups"}, {"frequency_cm-1": 536, "symmetry": "Bu (⊥ b)", "relative_intensity": 0, "raman_active": false, "kinetic_energy": "O 56%, P 38%", "motion": "bends PO₄ groups"}, {"frequency_cm-1": 536, "symmetry": "Au (∥ b)", "relative_intensity": 0, "raman_active": false, "kinetic_energy": "O 60%, P 36%", "motion": "bends PO₄ groups"}, {"frequency_cm-1": 541, "symmetry": "Bg", "relative_intensity": null, "raman_active": true, "kinetic_energy": "O 61%, P 38%", "motion": "bends PO₄ groups"}, {"frequency_cm-1": 543, "symmetry": "Bu (⊥ b)", "relative_intensity": 0, "raman_active": false, "kinetic_energy": "O 62%, P 35%", "motion": "bends PO₄ groups"}, {"frequency_cm-1": 547, "symmetry": "Au (∥ b)", "relative_intensity": 0, "raman_active": false, "kinetic_energy": "O 64%, P 35%", "motion": "bends PO₄ groups"}, {"frequency_cm-1": 554, "symmetry": "Ag", "relative_intensity": null, "raman_active": true, "kinetic_energy": "O 62%, P 31%", "motion": "bends PO₄ groups"}, {"frequency_cm-1": 557, "symmetry": "Bg", "relative_intensity": null, "raman_active": true, "kinetic_energy": "O 62%, P 32%", "motion": "bends PO₄ groups"}, {"frequency_cm-1": 561, "symmetry": "Ag", "relative_intensity": null, "raman_active": true, "kinetic_energy": "O 59%, P 29%", "motion": "bends PO₄ groups"}, {"frequency_cm-1": 626, "symmetry": "Bu (⊥ b)", "relative_intensity": 16, "raman_active": false, "kinetic_energy": "O 61%, P 38%", "motion": "bends PO₄ groups"}, {"frequency_cm-1": 637, "symmetry": "Ag", "relative_intensity": null, "raman_active": true, "kinetic_energy": "O 69%, P 27%", "motion": "bends PO₄ groups"}, {"frequency_cm-1": 645, "symmetry": "Au (∥ b)", "relative_intensity": 3, "raman_active": false, "kinetic_energy": "O 60%, P 33%", "motion": "bends PO₄ groups"}, {"frequency_cm-1": 647, "symmetry": "Bg", "relative_intensity": null, "raman_active": true, "kinetic_energy": "O 66%, P 27%", "motion": "bends PO₄ groups"}, {"frequency_cm-1": 648, "symmetry": "Bu (⊥ b)", "relative_intensity": 4, "raman_active": false, "kinetic_energy": "O 59%, P 33%", "motion": "bends PO₄ groups"}, {"frequency_cm-1": 684, "symmetry": "Bg", "relative_intensity": null, "raman_active": true, "kinetic_energy": "O 69%, P 21%", "motion": "bends PO₄ groups"}, {"frequency_cm-1": 869, "symmetry": "Au (∥ b)", "relative_intensity": 41, "raman_active": false, "kinetic_energy": "O 65%, P 35%", "motion": "stretches P–O antisymmetrically"}, {"frequency_cm-1": 899, "symmetry": "Bu (⊥ b)", "relative_intensity": 76, "raman_active": false, "kinetic_energy": "O 63%, P 37%", "motion": "stretches P–O antisymmetrically"}, {"frequency_cm-1": 909, "symmetry": "Ag", "relative_intensity": null, "raman_active": true, "kinetic_energy": "O 63%, P 37%", "motion": "stretches P–O antisymmetrically"}, {"frequency_cm-1": 930, "symmetry": "Bg", "relative_intensity": null, "raman_active": true, "kinetic_energy": "O 66%, P 34%", "motion": "stretches P–O antisymmetrically"}, {"frequency_cm-1": 935, "symmetry": "Bu (⊥ b)", "relative_intensity": 39, "raman_active": false, "kinetic_energy": "O 72%, P 28%", "motion": "stretches P–O"}, {"frequency_cm-1": 940, "symmetry": "Au (∥ b)", "relative_intensity": 87, "raman_active": false, "kinetic_energy": "O 69%, P 31%", "motion": "stretches P–O antisymmetrically"}, {"frequency_cm-1": 944, "symmetry": "Bg", "relative_intensity": null, "raman_active": true, "kinetic_energy": "O 66%, P 33%", "motion": "stretches P–O antisymmetrically"}, {"frequency_cm-1": 949, "symmetry": "Bu (⊥ b)", "relative_intensity": 11, "raman_active": false, "kinetic_energy": "O 65%, P 34%", "motion": "stretches P–O antisymmetrically"}, {"frequency_cm-1": 952, "symmetry": "Ag", "relative_intensity": null, "raman_active": true, "kinetic_energy": "O 67%, P 32%", "motion": "stretches P–O antisymmetrically"}, {"frequency_cm-1": 996, "symmetry": "Au (∥ b)", "relative_intensity": 0, "raman_active": false, "kinetic_energy": "O 90%", "motion": "stretches P–O"}, {"frequency_cm-1": 1009, "symmetry": "Ag", "relative_intensity": null, "raman_active": true, "kinetic_energy": "O 82%, P 18%", "motion": "stretches P–O"}, {"frequency_cm-1": 1028, "symmetry": "Bg", "relative_intensity": null, "raman_active": true, "kinetic_energy": "O 83%, P 17%", "motion": "stretches P–O"}, {"frequency_cm-1": 1036, "symmetry": "Au (∥ b)", "relative_intensity": 41, "raman_active": false, "kinetic_energy": "O 86%", "motion": "stretches P–O"}, {"frequency_cm-1": 1040, "symmetry": "Ag", "relative_intensity": null, "raman_active": true, "kinetic_energy": "O 88%", "motion": "stretches P–O"}, {"frequency_cm-1": 1047, "symmetry": "Bg", "relative_intensity": null, "raman_active": true, "kinetic_energy": "O 64%, P 36%", "motion": "stretches P–O antisymmetrically"}, {"frequency_cm-1": 1047, "symmetry": "Bu (⊥ b)", "relative_intensity": 22, "raman_active": false, "kinetic_energy": "O 79%, P 21%", "motion": "stretches P–O"}, {"frequency_cm-1": 1071, "symmetry": "Ag", "relative_intensity": null, "raman_active": true, "kinetic_energy": "O 76%, P 24%", "motion": "stretches P–O"}, {"frequency_cm-1": 1078, "symmetry": "Bu (⊥ b)", "relative_intensity": 25, "raman_active": false, "kinetic_energy": "O 69%, P 31%", "motion": "stretches P–O antisymmetrically"}, {"frequency_cm-1": 1096, "symmetry": "Bg", "relative_intensity": null, "raman_active": true, "kinetic_energy": "O 68%, P 32%", "motion": "stretches P–O antisymmetrically"}, {"frequency_cm-1": 1104, "symmetry": "Au (∥ b)", "relative_intensity": 4, "raman_active": false, "kinetic_energy": "O 65%, P 35%", "motion": "stretches P–O antisymmetrically"}, {"frequency_cm-1": 1120, "symmetry": "Ag", "relative_intensity": null, "raman_active": true, "kinetic_energy": "O 66%, P 34%", "motion": "stretches P–O antisymmetrically"}, {"frequency_cm-1": 1162, "symmetry": "Au (∥ b)", "relative_intensity": 0, "raman_active": false, "kinetic_energy": "O 71%, P 29%", "motion": "stretches P–O antisymmetrically"}, {"frequency_cm-1": 1198, "symmetry": "Bu (⊥ b)", "relative_intensity": 100, "raman_active": false, "kinetic_energy": "O 64%, P 36%", "motion": "stretches P–O antisymmetrically"}, {"frequency_cm-1": 1218, "symmetry": "Bg", "relative_intensity": null, "raman_active": true, "kinetic_energy": "O 62%, P 38%", "motion": "stretches P–O antisymmetrically"}]}}, "ground_state": {"method": "r²SCAN+U", "program": "dft", "energy_above_hull_meV_per_atom": 59, "magnetic_order": "antiferromagnetic"}, "notes_on_the_results": {"notes": ["The second strongest line, at 940 cm⁻¹, is 87% as strong as the strongest, so a small error could make them change places. No line or strength counts as a value, since the structure is unstable.", "The Born charges, as means over directions and each element's atoms, are 3.90 for V, 4.89 for Sb, 4.46 for P and −2.17 for O. A line's dipole needn't follow from the mean Born charges, since their principal values run from 3.60 to 7.19 for Sb, from 3.47 to 5.09 for P and from −4.07 to −0.89 for O.", "An imaginary frequency means that in r²SCAN+U the crystal would distort along that vibration. Moving the atoms along the vibration at 71i cm⁻¹ would lower the space group to Cc.", "The remaining notes are on the crystal's structure and ground state.", "The crystal's relaxation began in space group R-3c with 36 atoms in the primitive cell, and didn't keep that symmetry."]}, "run_times": {"this_property": ["r²SCAN+U finite-difference Γ-point phonons with their ground state (36 atoms, 36 k-points, spin-polarised): 2.5 h on 16 vCPUs (Intel Xeon).", "r²SCAN+U single point with Berry-phase polarisation, 55 runs (36 atoms, 4×4×4 k-mesh, spin-polarised): 30 s to 5.0 min each on 16 vCPUs, summing to 94 min.", "HSE06 single point (36 atoms, 2×2×2 k-mesh, spin-polarised): 4.4 min on 16 vCPUs (AMD EPYC).", "HSE06 DFPT permittivity and Born charges with their ground state (36 atoms, 2×2×2 k-mesh, further k-points of its own for the field's response, spin-polarised): 4.1 min on 32 vCPUs (AMD EPYC).", "Together these used 68 vCPU-hours."]}}